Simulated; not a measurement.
{"formula": "V3B3C", "space_group": "Cmcm", "property": "Bader charges", "method": {"name": "r²SCAN, with Bader's analysis of the density", "program": "our DFT code", "known_error": "In our tests on over 100 crystals, our DFT code's and VASP's mean charges of an element differed by 0.01 e in the median, and by about 0.3 e at most, in perchlorates, where our DFT code's match a calculation with all the electrons."}, "notes": ["Sites are numbered by element in the order of the structure's list, and are given only where an element's atoms differ by 0.05 e or more.", "A Bader charge is not an oxidation state: in a salt it's usually smaller, and in an alloy it also counts how the atoms share the space.", "Our own script averages the atoms' charges, and gives any maximum of the density on a bond between two like atoms of a non-metal or metalloid to those atoms.", "Electrons between the atoms, as in an electride, count as an atom's unless the density has a maximum there."], "structure": {"cell": {"a": 3.006, "b": 26.727, "c": 2.957}, "sites": [["V", "4c", 0, 0.0482, 0.25], ["V", "4c", 0, 0.713, 0.25], ["V", "4c", 0, 0.86, 0.25], ["B", "4c", 0, 0.4191, 0.25], ["B", "4c", 0, 0.4838, 0.25], ["B", "4c", 0, 0.6166, 0.25], ["C", "4c", 0, 0.7875, 0.25]], "relaxed_in": "r²SCAN", "starting_structure": "a calculated one from the Open Quantum Materials Database"}, "values": {"mean_charges_e": {"V": 1.36, "B": -0.79, "C": -1.7}, "charges_of_unlike_sites_e": {"V1": 1.32, "V2": 1.52, "V3": 1.23, "B1": -0.77, "B2": -0.68, "B3": -0.93}, "mean_basin_volumes_Å3": {"V": 8.1, "B": 8.2, "C": 10.7}}, "ground_state": {"method": "r²SCAN", "program": "our DFT code", "energy_above_hull_meV_per_atom": 21, "magnetic_order": "none"}, "run_times": {"this_property": ["Our DFT code, r²SCAN single point with Bader charges (14 atoms, 704 k-points): 15 s on 16 vCPUs (AMD EPYC)."]}}